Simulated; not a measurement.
{"formula": "Sr2CaPd2", "space_group": "P4/mbm", "property": "electric field gradients and quadrupole couplings", "method": {"name": "r²SCAN", "program": "our DFT code", "known_error": "In our tests on 74 crystals, 83 quadrupole couplings of various elements lay typically 10% from the measured ones, and within 25% four times in five, though small ones can be far off."}, "notes": ["The gradients are for atoms at rest. Vzz is the tensor's principal value of largest size. A coupling is the size of eQVzz/h, for the isotope's tabulated quadrupole moment Q (Stone, IAEA, INDC(NDS)-0833, 2021).", "The gradient at Pd is what is left of large parts that cancel. In our repeats of gradients over 0.3 × 10²¹ V/m² that passed our other checks, our DFT code's and VASP's sizes differed by over a quarter at 3 of 36 sites of Pd and 12 of 55 of Pt."], "caution": "Some of these results are doubtful; see the notes after them.", "structure": {"cell": {"a": 8.019, "c": 4.435}, "sites": [["Sr", "4g", 0.1645, 0.6645, 0], ["Ca", "2b", 0, 0, 0.5], ["Pd", "4h", 0.3748, 0.8748, 0.5]], "relaxed_in": "r²SCAN", "starting_structure": "a calculated one from the Open Quantum Materials Database"}, "values": {"sites": {"Sr": {"Vzz_1e21_V_per_m2": 4.6, "asymmetry": 0.47, "isotope": "87Sr", "quadrupole_coupling_size_MHz": 33.9, "highest_NQR_line_MHz": 5.55}, "Ca": {"Vzz_1e21_V_per_m2": 2.11, "asymmetry": 0.0, "Vzz_axis": "along c", "isotope": "43Ca", "quadrupole_coupling_size_MHz": 2.08, "highest_NQR_line_MHz": 0.446}, "Pd": {"Vzz_1e21_V_per_m2": -6.77, "asymmetry": 0.03, "isotope": "105Pd", "quadrupole_coupling_size_MHz": 108, "highest_NQR_line_MHz": 32.4}}}, "ground_state": {"method": "r²SCAN", "program": "our DFT code", "energy_above_hull_meV_per_atom": 39, "magnetic_order": "none"}, "notes_on_the_results": {"notes": ["At Sr and Pd, a coarser mesh of k-points may change the gradient by up to a quarter, or by 0.04 × 10²¹ V/m² where it is small."]}, "run_times": {"this_property": ["Our DFT code, r²SCAN single point with electric field gradients, 2 runs (10 atoms): 10 s (648 k-points) and 13 s (1,300 k-points) on 16 vCPUs (AMD EPYC)."]}}